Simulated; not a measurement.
{"formula": "LaZrPt", "space_group": "P4/nmm", "property": "plasma frequency and Fermi velocity", "method": {"name": "r²SCAN", "program": "The DFT code and BoltzTraP2 26.3.1", "known_error": "In our tests on 28 metals, its plasma frequencies missed the measured ones by 13% in the median and were mostly too high, most of all in the magnets Fe and FeSn, at 1.7 and 2.6 times the measured."}, "notes": ["BoltzTraP2 interpolated the bands from 320 irreducible k-points. The sums over the Fermi surface are at 300 K, without spin–orbit coupling. The plasma frequency is Drude's, unscreened. All electrons are taken to have one mean free path λ, which isn't calculated. Correlations that make electrons heavier are left out."], "values": {"plasma_frequency_eV": 4.15, "rms_fermi_velocity_1e5_m_per_s": 4.68, "resistivity_times_mean_free_path_1e-16_ohm_m2": 13.8, "lowest_plasma_frequency_eV": 4.06, "highest_plasma_frequency_eV": 4.33, "resistivity_times_mean_free_path_along_best_axis_1e-16_ohm_m2": 12.8, "resistivity_times_mean_free_path_along_worst_axis_1e-16_ohm_m2": 14.4}, "structure": {"origin_choice": 2, "cell": {"a": 4.76, "c": 6.87}, "sites": [["La", "2c", 0.25, 0.25, 0.3813], ["Zr", "2a", 0.75, 0.25, 0], ["Pt", "2c", 0.25, 0.25, 0.8097]], "relaxed_in": "r²SCAN", "starting_structure": "a calculated one from the Alexandria database"}, "ground_state": {"method": "r²SCAN", "program": "dft", "energy_above_hull_meV_per_atom": 0, "magnetic_order": "none"}, "notes_on_the_results": {"notes": ["The plasma frequency is 4.06 eV in the ab plane and 4.33 along c, with a root mean square of 4.15. On their own k-mesh, these sums have 0.78 states per eV and atom at the Fermi level.", "The resistivity times λ is 14.4 × 10⁻¹⁶ Ω m² in the ab plane and 12.8 along c, with a harmonic mean of 13.8."]}, "run_times": {"this_property": ["r²SCAN single point with band energies, 2 runs (6 atoms, 256 k-points): 12 s (bands at 60 k-points) and 19 s (bands at 144 k-points) on 4 vCPUs (AMD EPYC).", "r²SCAN single point with band energies, 3 runs (6 atoms, 256 k-points, bands at 320 k-points): 11 to 35 s each on 16 vCPUs (AMD EPYC), summing to 60 s.", "BoltzTraP2, band interpolation and Boltzmann transport, 3 runs (6 atoms, 5 bands): from 5 s (60 irreducible k-points) to 5 s (320 irreducible k-points) on 4 vCPUs (AMD EPYC), summing to 15 s.", "Together these used 19 vCPU-minutes."]}}